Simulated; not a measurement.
{"series": "the reactions of one O vacancy (at O57, a vacancy of O) in a stack of orthorhombic Hf₀.₅Zr₀.₅O₂(100) on amorphous SiO₂, by the reagent", "what_changes": "the reagent", "about": "These values are gathered from the members' own records, and the series may have further members that aren't given here. A pair of members is compared in the methods that have both. The methods disagree on it if two put it in opposite orders, each by more than any stated margin, and it's otherwise too close to tell if one is within that margin. Signs are counted likewise. A percentage is null where the mean size is within the margin. Agreement between methods doesn't show that they're right.", "quantities": [{"quantity": "the barrier from the start, in eV", "methods_and_checks": ["Plane-wave PAW DFT, with waves that fade out about a cutoff of 510 eV and end at 561, the one k-point (¼, ¼, ¼) and 0.01 eV of Gaussian smearing. A learned potential proposed each route, and r²SCAN and HSE06 each relaxed its ends and its elastic band, unless a member's note says otherwise. The other hybrids are single points on HSE06's path, and the other functionals on r²SCAN's. Each member has its own lowest route, so the partner atoms can differ, as well as what the series changes. A route has a start and an end. Each is this route's own local minimum, with the reactants or the products side by side, and their lowest form can lie well under it. Against 10 measured activation energies of H₂'s reaction with dangling bonds and of the H's loss, with zero-point terms, HSE06 was 0.35 eV off on average (16% of their size). That missed our marks, but beat predicting no change between like cases. The others' mean misses were: HISS 0.36 eV (17%), r²SCAN 0.39 eV (18%). At the Si and Ge of a channel, its barriers counted from H₂ in the gas were on average 0.33 eV too low (21%), and its energies to free an H atom 0.48 eV too high (18%). Some of the measured barriers count from H₂ dissolved in the oxide, which could move that first error by 0.1 eV (6%) either way. Those are all in Si, SiGe, SiC or SiO₂, and no other material's, passivant's or step's energy was checked."], "members": [{"member": "H that leaves", "note": "The step is H in the O vacancy → the vacancy + H on a nearby anion, in a cell of charge +1.", "HSE06": 2.81, "HISS": 3.01, "r²SCAN": 2.89}, {"member": "a proton that strips its H", "note": "The step is H in the O vacancy + H on a nearby anion → the vacancy + H₂, in a cell of charge +2. In r²SCAN another route's start, with the reactants placed otherwise, lies 0.07 eV under this one's, so the barrier from there is that much higher.", "HSE06": 0.96, "HISS": 1.05, "r²SCAN": 0.86}], "agreement": {"margin": 0.05, "all methods": {"on_each_member's_sign": {"agree": 2, "disagree": 0}, "on_each_pair's_order": {"agree": 1, "disagree": 0}}, "HISS against HSE06": {"on_each_member's_sign": {"agree": 2, "disagree": 0}, "on_each_pair's_order": {"agree": 1, "disagree": 0}, "mean_difference": 0.145, "mean_absolute_difference_as_percent_of_the_mean_size": 7.7, "mean_absolute_difference_in_changes_between_members_as_percent_of_their_mean_size": 5.9}, "r²SCAN against HSE06": {"on_each_member's_sign": {"agree": 2, "disagree": 0}, "on_each_pair's_order": {"agree": 1, "disagree": 0}, "mean_difference": -0.01, "mean_absolute_difference_as_percent_of_the_mean_size": 4.8, "mean_absolute_difference_in_changes_between_members_as_percent_of_their_mean_size": 9.7}}}, {"quantity": "the reverse barrier, in eV", "methods_and_checks": ["Plane-wave PAW DFT, with waves that fade out about a cutoff of 510 eV and end at 561, the one k-point (¼, ¼, ¼) and 0.01 eV of Gaussian smearing. A learned potential proposed each route, and r²SCAN and HSE06 each relaxed its ends and its elastic band, unless a member's note says otherwise. The other hybrids are single points on HSE06's path, and the other functionals on r²SCAN's. Each member has its own lowest route, so the partner atoms can differ, as well as what the series changes. A route has a start and an end. Each is this route's own local minimum, with the reactants or the products side by side, and their lowest form can lie well under it. Against 10 measured activation energies of H₂'s reaction with dangling bonds and of the H's loss, with zero-point terms, HSE06 was 0.35 eV off on average (16% of their size). That missed our marks, but beat predicting no change between like cases. The others' mean misses were: HISS 0.36 eV (17%), r²SCAN 0.39 eV (18%). At the Si and Ge of a channel, its barriers counted from H₂ in the gas were on average 0.33 eV too low (21%), and its energies to free an H atom 0.48 eV too high (18%). Some of the measured barriers count from H₂ dissolved in the oxide, which could move that first error by 0.1 eV (6%) either way. Those are all in Si, SiGe, SiC or SiO₂, and no other material's, passivant's or step's energy was checked."], "members": [{"member": "H that leaves", "note": "The step is H in the O vacancy → the vacancy + H on a nearby anion, in a cell of charge +1.", "HSE06": 0.08, "HISS": 0.12, "r²SCAN": 0.03}, {"member": "a proton that strips its H", "note": "The step is H in the O vacancy + H on a nearby anion → the vacancy + H₂, in a cell of charge +2. In r²SCAN another route's start, with the reactants placed otherwise, lies 0.07 eV under this one's, so the barrier from there is that much higher.", "HSE06": 0.11, "HISS": 0.15, "r²SCAN": 0.12}], "agreement": {"margin": 0.05, "all methods": {"on_each_member's_sign": {"agree": 1, "disagree": 0, "too_close_to_tell": 1}, "on_each_pair's_order": {"agree": 0, "disagree": 0, "too_close_to_tell": 1}}, "HISS against HSE06": {"on_each_member's_sign": {"agree": 2, "disagree": 0}, "on_each_pair's_order": {"agree": 0, "disagree": 0, "too_close_to_tell": 1}, "mean_difference": 0.04, "mean_absolute_difference_as_percent_of_the_mean_size": 42.1, "mean_absolute_difference_in_changes_between_members_as_percent_of_their_mean_size": null}, "r²SCAN against HSE06": {"on_each_member's_sign": {"agree": 1, "disagree": 0, "too_close_to_tell": 1}, "on_each_pair's_order": {"agree": 0, "disagree": 0, "too_close_to_tell": 1}, "mean_difference": -0.02, "mean_absolute_difference_as_percent_of_the_mean_size": 31.6, "mean_absolute_difference_in_changes_between_members_as_percent_of_their_mean_size": null}}}, {"quantity": "the reaction energy, in eV", "methods_and_checks": ["Plane-wave PAW DFT, with waves that fade out about a cutoff of 510 eV and end at 561, the one k-point (¼, ¼, ¼) and 0.01 eV of Gaussian smearing. A learned potential proposed each route, and r²SCAN and HSE06 each relaxed its ends and its elastic band, unless a member's note says otherwise. The other hybrids are single points on HSE06's path, and the other functionals on r²SCAN's. Each member has its own lowest route, so the partner atoms can differ, as well as what the series changes. A route has a start and an end. Each is this route's own local minimum, with the reactants or the products side by side, and their lowest form can lie well under it. Against 10 measured activation energies of H₂'s reaction with dangling bonds and of the H's loss, with zero-point terms, HSE06 was 0.35 eV off on average (16% of their size). That missed our marks, but beat predicting no change between like cases. The others' mean misses were: HISS 0.36 eV (17%), r²SCAN 0.39 eV (18%). At the Si and Ge of a channel, its barriers counted from H₂ in the gas were on average 0.33 eV too low (21%), and its energies to free an H atom 0.48 eV too high (18%). Some of the measured barriers count from H₂ dissolved in the oxide, which could move that first error by 0.1 eV (6%) either way. Those are all in Si, SiGe, SiC or SiO₂, and no other material's, passivant's or step's energy was checked."], "members": [{"member": "H that leaves", "note": "The step is H in the O vacancy → the vacancy + H on a nearby anion, in a cell of charge +1.", "HSE06": 2.73, "HISS": 2.89, "r²SCAN": 2.85}, {"member": "a proton that strips its H", "note": "The step is H in the O vacancy + H on a nearby anion → the vacancy + H₂, in a cell of charge +2. In r²SCAN another route's start, with the reactants placed otherwise, lies 0.07 eV under this one's, so the barrier from there is that much higher.", "HSE06": 0.85, "HISS": 0.9, "r²SCAN": 0.73}], "agreement": {"margin": 0.05, "all methods": {"on_each_member's_sign": {"agree": 2, "disagree": 0}, "on_each_pair's_order": {"agree": 1, "disagree": 0}}, "HISS against HSE06": {"on_each_member's_sign": {"agree": 2, "disagree": 0}, "on_each_pair's_order": {"agree": 1, "disagree": 0}, "mean_difference": 0.105, "mean_absolute_difference_as_percent_of_the_mean_size": 5.9, "mean_absolute_difference_in_changes_between_members_as_percent_of_their_mean_size": 5.9}, "r²SCAN against HSE06": {"on_each_member's_sign": {"agree": 2, "disagree": 0}, "on_each_pair's_order": {"agree": 1, "disagree": 0}, "mean_difference": 0.0, "mean_absolute_difference_as_percent_of_the_mean_size": 6.7, "mean_absolute_difference_in_changes_between_members_as_percent_of_their_mean_size": 12.8}}}]}